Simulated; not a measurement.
{"formula": "Y2Co14Ga3", "space_group": "R3m", "property": "relaxed structure and formation energy", "method": {"name": "r²SCAN", "program": "dft", "known_error": "On magnetic metals in our tests, it missed measured formation enthalpies by 0.08 eV per atom and volumes by 2% on average. Its competing phases and elements may have used any of our builds. Put on one zero, their energies agreed within 0.13 meV per atom in nine of ten, but about one magnetic run in fifty ended in another state."}, "notes": ["A learned potential took the relaxation's first steps, and DFT finished it. No distortion of lower symmetry was looked for, except any that an order of spins or orbitals brings, so the crystal may be unstable against one.", "The hull is built from a list of measured and predicted phases of these elements, in the same method. Most of those were relaxed by a learned potential and then loosely by DFT, which in a few left the potential's cell as it was.", "In our tests the cohesive energies of 22 transition metals missed by 0.4 eV per atom on average, and a compound carries its elements' errors in proportion.", "The states at the Fermi level are averaged over about 0.1 eV.", "A label such as Y1 counts that element's sites, in the structure's order.", "The formation energy is relative to hcp Y (ferromagnetic in r²SCAN, unlike the real metal; the moments lower that metal by about 40 meV per Y atom), ferromagnetic fcc Co (lower in r²SCAN than its usual form) and α-Ga.", "Our list of phases has no other structure of this formula, so none was compared.", "r²SCAN puts the magnetic metals Cr, Fe and Co too low in energy beside many of their compounds, so one that has been made can seem unstable, most of all where that element is among its competing phases. In our tests, the formation energies of CoSb, Co₂P, Zr₂Co, HfCo₂, FeGe, FeSi and Cr₃Si lay about 0.1 to 0.2 eV per atom above measured ones, but those of Pt's alloys with Cr or Fe (CrPt₃, FePt, FePt₃ and Fe₃Pt) lay about as far below.", "r²SCAN can give a metal moments that are too large, or that the real one lacks, and can choose the wrong order."], "values": {"formation_energy_eV_per_atom": -0.162, "energy_above_hull_meV_per_atom": 40, "cohesive_energy_eV_per_atom": 4.53, "band_gap_eV": 0.0, "states_at_fermi_level_per_eV_per_atom": 0.69, "unenhanced_sommerfeld_coefficient_mJ_per_K2_per_mol_of_atoms": 1.63, "density_g_per_cm3": 8.07, "volume_Å3_per_atom": 13.13, "magnetic_order": "ferromagnetic", "kind_of_order_is_decided_in_this_method": true, "net_moment_μB_per_formula_unit": 22.66, "dimensions_of_bonding": 3, "is_polar": true, "nearest_neighbours_Å": {"Co–Co": 2.31, "Co–Ga": 2.47, "Y–Co": 2.93}, "neighbours": {"Y1": "13 Co (7 at 3.03, 3 at 3.11 and 3 at 3.25 Å) and 6 Ga (3 at 3.15 and 3 at 3.19 Å)", "Y2": "16 Co at 2.93 to 3.30 Å and 3 Ga at 3.02 Å", "Co1": "13 Co at 2.31 to 2.68 Å and 1 Y at 2.93 Å", "Co2": "10 Co (1 at 2.31, 3 at 2.61 and 6 at 2.66 Å), 3 Ga at 2.69 Å and 1 Y at 3.03 Å", "Co3": "8 Co at 2.37 to 2.61 Å, 2 Ga at 2.47 Å and 2 Y at 3.16 and 3.25 Å [icosahedron]", "Co4": "7 Co at 2.37 to 2.62 Å, 2 Ga at 2.47 Å and 3 Y (1 at 3.04, 1 at 3.11 and 1 at 3.30 Å)", "Co5": "8 Co at 2.38 to 2.68 Å, 2 Ga at 2.55 and 2.59 Å and 2 Y at 3.00 and 3.03 Å [distorted icosahedron]", "Ga": "9 Co at 2.47 to 2.69 Å and 3 Y (1 at 3.02, 1 at 3.15 and 1 at 3.19 Å) [distorted icosahedron]"}, "shortest_distances_of_other_pairs_Å": {"Y–Y": 3.96}, "lowest_mixture_of_other_formulas": [{"formula": "Co", "share_of_atoms": 0.737}, {"formula": "YGa2", "space_group": "P6/mmm", "share_of_atoms": 0.158, "formation_energy_eV_per_atom": -0.773, "structure_is_from": "the Materials Project"}, {"formula": "YGa", "space_group": "Cmcm", "share_of_atoms": 0.105, "formation_energy_eV_per_atom": -0.764, "structure_is_from": "the Materials Project"}], "energy_above_that_mixture_meV_per_atom": 40}, "structure": {"cell": {"a": 8.403, "c": 12.24}, "sites": [["Y", "3a", 0, 0, 0], ["Y", "3a", 0, 0, 0.3238], ["Co", "3a", 0, 0, 0.5632], ["Co", "3a", 0, 0, 0.7523], ["Co", "9b", 0.1647, 0.8353, 0.4921], ["Co", "9b", 0.173, 0.827, 0.1491], ["Co", "18c", 0.048, 0.3787, 0.3263], ["Ga", "9b", 0.1692, 0.8308, 0.84]], "relaxed_in": "r²SCAN", "before_relaxation": {"source": "a guess, made by putting other elements into another crystal's structure, and relaxing or resizing it with learned potentials", "space_group": "R3m", "cell": {"a": 8.394, "c": 12.232}, "sites": [["Y", "3a", 0, 0, 0], ["Y", "3a", 0, 0, 0.3199], ["Co", "3a", 0, 0, 0.5628], ["Co", "3a", 0, 0, 0.749], ["Co", "9b", 0.1634, 0.8366, 0.4894], ["Co", "9b", 0.1727, 0.8273, 0.145], ["Co", "18c", 0.0459, 0.3775, 0.3234], ["Ga", "9b", 0.1671, 0.8329, 0.8369]]}}, "notes_on_the_results": {"notes": ["The relaxed crystal is itself among the listed phases, one built by analogy with a form of Tb₂Co₁₄Ga₃."]}, "run_times": {"relaxation_and_ground_state": ["The learned potential PET-OMat, first guess at the structure, which DFT may not use (19 atoms): 9 s on 4 vCPUs (Intel Xeon).", "r²SCAN single point, 2 runs (19 atoms): 52 s (6×6×6 k-mesh, light settings) and 83 s (50 k-points, spin-polarised) on 4 vCPUs (Intel Xeon).", "r²SCAN single point, 31 runs (spin-polarised): from 15 s to 76 s (both of those: 19 atoms, 6×6×6 k-mesh, light settings) on 16 vCPUs, summing to 15 min.", "r²SCAN relaxation, 3 runs (19 atoms, 175 k-points, spin-polarised): from 26 s (2 steps) to 37 s (6 steps) on 16 vCPUs (AMD EPYC), summing to 98 s.", "r²SCAN single point with band energies (19 atoms, 400 k-points, bands at 110 k-points, spin-polarised): 61 s on 16 vCPUs (AMD EPYC).", "Together these used 4.9 vCPU-hours."]}}